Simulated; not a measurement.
{"formula": "SrCoGe2", "space_group": "R-3m", "property": "optical response and colour of a metal", "method": {"name": "r²SCAN", "program": "dft", "known_error": "In our tests on 21 metals, its reflectance near 633 nm missed the measured one by 4 percentage points in the median, but by 19 to 28 in copper, TiN and AuAl₂, and in an earlier test by 38 in VN."}, "notes": ["The spectrum is that of independent particles, without local fields or spin–orbit coupling. The free electrons' damping isn't calculated, but taken as 0.1 eV. The transitions between bands are smeared by 0.1 eV, and their lifetimes, which would smooth peaks and dips, are left out.", "A reflectance is a flat surface's at normal incidence, and the colour is that of its mirror reflection in daylight. They and ε are means over polarisations. The film is free-standing and has that mean ε, and the sunlight is AM1.5G. The sphere is far smaller than the wavelength, and a value for a range is a mean over photon energy. The dip is the lowest clear local minimum from 390 to 750 nm, and its place is only rough.", "These are the figures of the magnetic order that is given, and can change much with that order. The plasma energy and colour can be far off if the moments are false.", "The lowest plasmon is taken as the first energy at which ε₁ rises through zero with an ε₂ under 2, or under 5 if that zero is sharp. The strongest peak of energy loss can lie far higher. Over 8 eV ε₁ often grazes zero, so the plasmon can be many eV wide, and another zero could have counted. Its energy hasn't been tested against measurement.", "The remaining notes are on the crystal's structure and ground state.", "r²SCAN puts the magnetic metals Cr, Fe and Co too low in energy beside many of their compounds, so one that has been made can seem unstable, most of all where that element is among its competing phases.", "r²SCAN can give a metal moments that are too large, or that the real one lacks, and can choose the wrong order."], "caution": "The crystal's structure or ground state is in some doubt; see the notes after the results.", "values": {"unscreened_plasma_energy_of_free_electrons_eV": 4.2, "least_unscreened_plasma_energy_over_polarisations_eV": 2.91, "polarisation_of_plasmon_and_onset": "across c", "lowest_plasmon_eV": 14.5, "interband_onset_eV": null, "reflectance_percent": {"450 nm": 33, "550 nm": 40, "633 nm": 46, "650 nm": 47}, "permittivity_at_633_nm": {"ε1": -1.9, "ε2": 9.4}, "dip_in_reflectance": {"wavelength_nm": 410, "reflectance_percent": 30}, "interband_ε2": {"0.5 eV": 19, "0.75 eV": 31, "1 eV": 27, "1.25 eV": 21, "1.5 eV": 16, "2 eV": 8.9, "3 eV": 6.8, "5 eV": 10}, "plasmonic_quality_−ε1/ε2_at_633_nm": 0.2, "colour_CIELAB": {"L*": 70, "a*": 2, "b*": 8, "C*": 9}, "sunlight_absorbed_by_an_opaque_piece_percent": 51, "daylight_through_a_10_nm_film_percent": 47, "width_of_hyperbolic_range_eV": 0.0, "absorption_of_a_small_sphere_in_water_um2_per_um3": {"400 to 700 nm": 21, "700 to 1350 nm": 7.3}, "mean_interband_ε2_from_800_to_2500_nm": 24}, "structure": {"cell": {"a": 4.043, "c": 17.053}, "sites": [["Sr", "3a", 0, 0, 0], ["Co", "3b", 0, 0, 0.5], ["Ge", "6c", 0, 0, 0.2082]], "relaxed_in": "r²SCAN", "starting_structure": "a calculated one from the Alexandria database"}, "ground_state": {"method": "r²SCAN", "program": "dft", "energy_above_hull_meV_per_atom": 86, "magnetic_order": "ferromagnetic"}, "notes_on_the_results": {"notes": ["The free electrons' plasma energy is 4.20 eV (4.7 across c and 2.9 along c). The plasmon is given for light polarised across c, where the crystal conducts best. That polarisation's ε₁ first rises through zero at 2.68 eV, but with an ε₂ of 7.6 that is too damped to count as a plasmon. The lowest zero that is sharp, or has little loss, is the plasmon at 14.50 eV.", "Up to 8 eV, the mean ε₂ of the transitions between bands has local peaks of 30 at 0.8 eV and 11 at 4.9 eV. For light polarised across c, the ε₂ of the transitions between bands is already over 1 at 0.3 eV, the lowest energy that is looked at, so no onset is given. A clear window, in which it stays under 1 just above the plasmon, is looked for only where the plasmon lies under 5 eV.", "At 633 nm, by axis, ε is −5.2 + 11i across c and 4.8 + 6.0i along c. Depending on the polarisation, it reflects 56% across c and 27% along c, a contrast of 29 points.", "The absorption of a small sphere of it in water has no strong, clear peak between 0.5 and 5 eV, but rises to 43 μm² per μm³ by 5 eV. The sphere's plasmon needs ε₁ near −3.5 and a small ε₂.", "From 0.70 eV to 2.68 eV, ε₁ is negative for one polarisation and positive for another, and that is the widest of several such stretches. But to count as hyperbolic it has to be larger in size than ε₂ in both, and no such range is 0.05 eV wide. Within that stretch it comes nearest at 1.69 eV, where ε is −9.3 + 15i across c and 4.4 + 7.1i along c.", "The remaining notes are on the crystal's structure and ground state.", "Another structure of this formula, one built by analogy with a form of SrNiGe₂, in space group Cmcm, lies 23 meV per atom below the crystal."]}, "run_times": {"this_property": ["r²SCAN single point with independent-particle optics (4 atoms, 3,200 k-points, 63 bands, k·p interpolation between the k-points, spin-polarised): 1.8 min on 16 vCPUs (Intel Xeon)."]}}